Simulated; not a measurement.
{"formula": "CsPO2F2", "space_group": "Pnma", "property": "dielectric response", "method": {"name": "r²SCAN perturbation theory, at 0 K", "program": "dft", "known_error": "In our tests against measurements, in r²SCAN, electronic permittivities of main-group and closed-shell compounds were typically 4% too high (65 crystals), and static ones under 20 were 4% off (85, mostly measured at room temperature)."}, "notes": ["The indices and the reflectance, at normal incidence, hold well below the gap and above the vibrations, and the polarisability is by Clausius and Mossotti's relation. A single permittivity is a mean over directions, and the single index and the reflectance follow from the mean electronic permittivity. The principal indices are listed lowest first, and the birefringence is their spread.", "Tensors have x along a and y in the plane of a and b, and a Born tensor is that of the atom at its site's listed position, with a row for each direction of the field. An element's sites are numbered in the structure's order.", "The listed frequencies are harmonic, at Γ and transverse, with each degenerate set given once. Stability away from Γ wasn't calculated.", "The remaining notes are on the crystal's structure and ground state.", "The gap in r²SCAN is typically 20 to 30% too narrow, by our tests."], "values": {"static_permittivity": 4.53, "electronic_permittivity": 2.09, "ionic_permittivity": 2.43, "refractive_index": 1.45, "principal_refractive_indices": [1.428, 1.44, 1.473], "birefringence": 0.045, "reflectance_below_the_gap": 0.033, "electronic_polarisability_Å3_per_formula_unit": 7.32, "static_permittivity_tensor": [[4.41, 0, 0], [0, 4.51, 0], [0, 0, 4.66]], "electronic_permittivity_tensor": [[2.04, 0, 0], [0, 2.17, 0], [0, 0, 2.08]], "born_charges_e": [{"site": "Cs", "mean": 1.32, "tensor": [[1.31, 0, 0], [0, 1.38, 0], [-0.02, 0, 1.28]]}, {"site": "P", "mean": 3.0, "tensor": [[2.67, 0, 0.01], [0, 3.23, 0], [0.02, 0, 3.08]]}, {"site": "O", "mean": -1.28, "tensor": [[-0.97, -0.01, 0.05], [-0.02, -1.73, 0.15], [0.07, 0.26, -1.15]]}, {"site": "F1", "mean": -0.89, "tensor": [[-1.04, 0, 0.55], [0, -0.61, 0], [0.49, 0, -1.01]]}, {"site": "F2", "mean": -0.87, "tensor": [[-1.0, 0, 0.56], [0, -0.55, 0], [0.51, 0, -1.06]]}], "infrared_active_frequencies_cm-1": [36, 41, 57, 64, 69, 78, 78, 85, 98, 101, 110, 339, 347, 349, 478, 484, 496, 499, 500, 798, 800, 806, 830, 1139, 1145, 1310], "permittivity_that_each_adds": [0.02, 0.0, 0.13, 0.2, 0.02, 0.58, 0.13, 0.01, 0.4, 0.12, 0.48, 0.0, 0.0, 0.0, 0.05, 0.03, 0.03, 0.02, 0.0, 0.02, 0.04, 0.07, 0.0, 0.03, 0.0, 0.06], "other_optical_frequencies_cm-1": [37, 38, 38, 39, 41, 43, 47, 48, 53, 56, 63, 71, 79, 82, 84, 84, 86, 96, 101, 102, 103, 112, 342, 344, 346, 347, 348, 479, 481, 485, 490, 498, 499, 505, 789, 808, 809, 831, 1135, 1152, 1309, 1309, 1317], "highest_polar_longitudinal_frequency_cm-1": 1360}, "structure": {"cell": {"a": 8.315, "b": 6.882, "c": 8.019}, "sites": [["Cs", "4c", 0.1328, 0.25, 0.1432], ["P", "4c", 0.1197, 0.25, 0.6814], ["O", "8d", 0.1188, 0.0619, 0.7699], ["F", "4c", 0.2643, 0.25, 0.5535], ["F", "4c", 0.4811, 0.25, 0.9528]], "relaxed_in": "r²SCAN", "starting_structure": "a measured one from the Crystallography Open Database"}, "ground_state": {"method": "r²SCAN", "program": "dft", "energy_above_hull_meV_per_atom": 0, "magnetic_order": "none"}, "notes_on_the_results": {"notes": ["Of the 2.43 that the ions add to the mean permittivity, 0.58 comes from the vibration at 78 cm⁻¹ (kinetic energy 35% Cs, 24% O, 23% F and 19% P), 0.48 from that at 110 cm⁻¹ (69% O, 19% Cs and 12% P) and 0.40 from that at 98 cm⁻¹ (36% O, 25% Cs, 24% F and 16% P). The lowest vibration that adds 0.1 or more is at 57 cm⁻¹ (73% F and 23% Cs), and adds 0.13. The polar vibrations' mean frequency, weighted by what each adds and taken over inverse squares, is 90 cm⁻¹. That leaves out those under 57 cm⁻¹, which together add only 0.02.", "The lowest optical vibration's kinetic energy is 89% F, and the highest one's 53% O and 47% P.", "The structure's symmetry forbids piezoelectricity."]}, "run_times": {"this_property": ["r²SCAN DFPT Γ-point phonons, permittivity and Born charges with their ground state (24 atoms, 24 k-points, further k-points of its own for the field's response): 31 s on 16 vCPUs (AMD EPYC)."]}}